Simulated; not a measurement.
{"formula": "BaIr3Si2", "space_group": "P6/mmm", "property": "relaxed structure and formation energy", "method": {"name": "r²SCAN", "program": "our DFT code", "known_error": "On alloys and other crystals with few anions or none in our tests, it missed measured formation enthalpies by 0.05 eV per atom and volumes by 1.5% on average. Its competing phases and elements may have used any of our builds. Put on one zero, their energies agreed within 0.13 meV per atom in nine of ten, but about one magnetic run in fifty ended in another state."}, "notes": ["A learned potential took the relaxation's first steps, and DFT finished it. No distortion of lower symmetry was looked for, except any that an order of spins or orbitals brings, so the crystal may be unstable against one.", "The values with spin–orbit coupling rest on a further run, with no atom moved. All the others leave it out. In our tests on six compounds, our DFT code and VASP differed by 0.01 eV per atom on average in the coupling's effect on the formation energy.", "The hull is built from a list of measured and predicted phases of these elements, in the same method. Most of those were relaxed by a learned potential and then loosely by DFT, which in a few left the potential's cell as it was.", "In our tests the cohesive energies of 22 transition metals missed by 0.4 eV per atom on average, and a compound carries its elements' errors in proportion.", "The states at the Fermi level are averaged over about 0.1 eV.", "The formation energy is relative to bcc Ba, fcc Ir and diamond Si.", "Our list of phases has no other structure of this formula, so none was compared."], "values": {"formation_energy_eV_per_atom": -0.726, "energy_above_hull_meV_per_atom": 73, "cohesive_energy_eV_per_atom": 6.18, "band_gap_eV": 0.0, "states_at_fermi_level_per_eV_per_atom": 0.29, "unenhanced_sommerfeld_coefficient_mJ_per_K2_per_mol_of_atoms": 0.68, "density_g_per_cm3": 12.2, "volume_Å3_per_atom": 17.47, "magnetic_order": "none", "formation_energy_with_spin_orbit_eV_per_atom": -0.701, "band_gap_with_spin_orbit_eV": 0.0, "states_at_fermi_level_with_spin_orbit_per_eV_per_atom": 0.26, "dimensions_of_bonding": 3, "is_polar": false, "nearest_neighbours_Å": {"Ir–Si": 2.45, "Ba–Si": 3.36}, "neighbours": {"Ba": "6 Si at 3.36 Å, 12 Ir at 3.41 Å and 2 Ba at 3.58 Å", "Ir": "4 Si at 2.45 Å, 4 Ir at 2.91 Å and 4 Ba at 3.41 Å", "Si": "6 Ir at 2.45 Å, 3 Ba at 3.36 Å and 3 Si at 3.36 Å"}, "lowest_mixture_of_other_formulas": [{"formula": "BaIr2Si2", "space_group": "P2_1/c", "share_of_atoms": 0.833, "formation_energy_eV_per_atom": -0.958, "structure_is_from": "the Materials Project"}, {"formula": "Ir", "share_of_atoms": 0.167}], "energy_above_that_mixture_meV_per_atom": 73}, "structure": {"cell": {"a": 5.816, "c": 3.577}, "sites": [["Ba", "1a", 0, 0, 0], ["Ir", "3g", 0.5, 0, 0.5], ["Si", "2c", "1/3", "2/3", 0]], "relaxed_in": "r²SCAN", "before_relaxation": {"source": "a calculated one from the Alexandria database", "space_group": "P6/mmm", "cell": {"a": 5.824, "c": 3.642}, "sites": [["Ba", "1a", 0, 0, 0], ["Ir", "3g", 0.5, 0, 0.5], ["Si", "2c", "1/3", "2/3", 0]]}}, "notes_on_the_results": {"notes": ["No lower state came from starting with parallel spins."]}, "run_times": {"relaxation_and_ground_state": ["The learned potential PET-MAD, first guess at the structure, which DFT may not use (6 atoms): 14 s on 4 vCPUs (AMD EPYC).", "Our DFT code, r²SCAN single point, 5 runs (6 atoms): from 9 s (112 k-points, spin-polarised) to 15 s (1,134 k-points) on 4 vCPUs (AMD EPYC), summing to 61 s.", "Our DFT code, r²SCAN relaxation (6 atoms, 490 k-points, 4 steps): 15 s on 4 vCPUs (AMD EPYC).", "Our DFT code, r²SCAN relaxation (6 atoms, 1,134 k-points, 4 steps): 6 s on 16 vCPUs (AMD EPYC).", "Our DFT code, r²SCAN single point with band energies (6 atoms, 539 k-points, bands at 190 k-points): 13 s on 4 vCPUs (AMD EPYC).", "Our DFT code, r²SCAN single point with density of states (6 atoms, 200 k-points, 1,600-point k-mesh for the density of states): 13 s on 4 vCPUs (AMD EPYC).", "Our DFT code, r²SCAN+SOC single point with density of states (6 atoms, 200 k-points, 1,600-point k-mesh for the density of states): 12 s on 16 vCPUs (AMD EPYC).", "Together these used 13 vCPU-minutes."]}}